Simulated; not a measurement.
{"formula": "Ag2H2P2O7", "space_group": "Fddd", "property": "band gap under pressure", "method": {"name": "r²SCAN, from cells of slightly less and more volume with the shape and atoms relaxed, at 0 K", "program": "dft", "known_error": "In our tests of r²SCAN on nine mostly stiff crystals without moments, the gap's dE/d ln V was on average 1.0 eV from the measured one and its dE/dP 7 meV per GPa, though a soft crystal's error per GPa can be many times that."}, "notes": ["The remaining notes are on the crystal's structure and ground state.", "r²SCAN puts Cu's and Ag's filled d levels too high, so such a compound's gap is typically 0.8 to 1.5 eV too narrow, and can close."], "caution": "Some of these results are doubtful; see the notes after them.", "structure": {"origin_choice": 2, "cell": {"a": 7.07, "b": 12.284, "c": 27.544}, "sites": [["Ag", "32h", 0.0225, 0.2668, 0.4236], ["H", "16f", 0.125, 0.4424, 0.125], ["H", "16g", 0.125, 0.125, 0.5102], ["P", "32h", 0.031, 0.0197, 0.3024], ["O", "16g", 0.125, 0.125, 0.2778], ["O", "32h", 0.0312, 0.0444, 0.7423], ["O", "32h", 0.075, 0.2862, 0.3341], ["O", "32h", 0.1081, 0.3088, 0.6682]], "relaxed_in": "r²SCAN", "starting_structure": "a measured one from the Crystallography Open Database"}, "values": {"gap_slope_with_pressure_meV_per_GPa": -19.9, "gap_slope_with_log_volume_eV": 1.48, "least_direct_gap_slope_with_log_volume_eV": 1.48, "hydrostatic_bulk_modulus_GPa": 74.2}, "ground_state": {"method": "r²SCAN", "program": "dft", "energy_above_hull_meV_per_atom": 0, "band_gap_eV": 2.6, "magnetic_order": "none"}, "notes_on_the_results": {"notes": ["With 2% less and more volume (steps of 0.02 in ln V), and the shape and atoms relaxed, the pressure changes by +1.57 and −1.40 GPa, which is a bulk modulus of 74.2 GPa. Each 1% of volume changes a by 0.40%, b by 0.11% and c by 0.49%.", "The r²SCAN gap changes by −30 meV when squeezed and by +29 meV when stretched, so dE/d ln V is 1.48 eV and dE/dP is −19.9 meV per GPa.", "The gap stays direct, so the least direct gap has nearly the same slope.", "A small strain leads to a lower energy, so the structure may be unstable, and these results are for it with its symmetry kept."]}, "run_times": {"this_property": ["r²SCAN relaxation in a fixed cell, 8 runs (52 atoms, 81 k-points): from 16 s (2 steps) to 2.1 min (6 steps) on 16 vCPUs, summing to 10 min.", "r²SCAN single point with band energies, 3 runs (52 atoms, 15 k-points): from 18 s (bands at 17 k-points) to 29 s (bands at 22 k-points) on 16 vCPUs (Intel Xeon), summing to 67 s.", "Together these used 3.0 vCPU-hours."]}}